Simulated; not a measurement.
{"formula": "Sc2WRu5B2", "space_group": "P4/mbm", "property": "relaxed structure and formation energy", "method": {"name": "r²SCAN", "program": "dft", "known_error": "On alloys and other crystals with few anions or none in our tests, it missed measured formation enthalpies by 0.05 eV per atom and volumes by 1.5% on average. Its competing phases and elements may have used any of our builds. Put on one zero, their energies agreed within 0.13 meV per atom in nine of ten, but about one magnetic run in fifty ended in another state."}, "notes": ["A learned potential took the relaxation's first steps, and DFT finished it. No distortion of lower symmetry was looked for, except any that an order of spins or orbitals brings, so the crystal may be unstable against one.", "The values with spin–orbit coupling rest on a further run, with no atom moved. All the others leave it out.", "The hull is built from a list of measured and predicted phases of these elements, in the same method. Most of those were relaxed by a learned potential and then loosely by DFT, which in a few left the potential's cell as it was.", "In our tests the cohesive energies of 22 transition metals missed by 0.4 eV per atom on average, and a compound carries its elements' errors in proportion.", "The states at the Fermi level are averaged over about 0.1 eV.", "A label such as Ru1 counts that element's sites, in the structure's order.", "Our list of phases has no other structure of this formula, so none was compared."], "structure": {"cell": {"a": 9.394, "c": 3.03}, "sites": [["Sc", "4g", 0.1744, 0.6744, 0], ["W", "2a", 0, 0, 0], ["Ru", "2c", 0, 0.5, 0.5], ["Ru", "8j", 0.0712, 0.2151, 0.5], ["B", "4g", 0.3794, 0.8794, 0]], "relaxed_in": "r²SCAN", "before_relaxation": {"source": "a calculated one from the Alexandria database", "space_group": "P4/mbm", "cell": {"a": 9.477, "c": 3.04}, "sites": [["Sc", "4g", 0.1749, 0.6749, 0], ["W", "2a", 0, 0, 0], ["Ru", "2c", 0, 0.5, 0.5], ["Ru", "8j", 0.0707, 0.2155, 0.5], ["B", "4g", 0.3797, 0.8797, 0]]}}, "values": {"formation_energy_eV_per_atom": -0.572, "energy_above_hull_meV_per_atom": 0, "cohesive_energy_eV_per_atom": 6.56, "band_gap_eV": 0.0, "states_at_fermi_level_per_eV_per_atom": 0.6, "unenhanced_sommerfeld_coefficient_mJ_per_K2_per_mol_of_atoms": 1.41, "density_g_per_cm3": 9.95, "volume_Å3_per_atom": 13.37, "magnetic_order": "none", "formation_energy_with_spin_orbit_eV_per_atom": -0.569, "band_gap_with_spin_orbit_eV": 0.0, "states_at_fermi_level_with_spin_orbit_per_eV_per_atom": 0.6, "dimensions_of_bonding": 3, "is_polar": false, "nearest_neighbours_Å": {"Ru–B": 2.2, "W–Ru": 2.61, "Sc–B": 2.72}, "neighbours": {"Sc": "3 B (1 at 2.72 and 2 at 2.82 Å), 10 Ru (2 at 2.77, 4 at 2.86 and 4 at 2.95 Å), 2 Sc at 3.03 Å and 2 W at 3.47 Å", "W": "8 Ru at 2.61 Å, 2 W at 3.03 Å and 4 Sc at 3.47 Å", "Ru1": "4 B at 2.20 Å, 6 Ru (4 at 2.76 and 2 at 3.03 Å) and 4 Sc at 2.77 Å", "Ru2": "2 B at 2.21 Å (86° apart), 2 W at 2.61 Å, 6 Ru at 2.76 to 3.03 Å and 4 Sc (2 at 2.86 and 2 at 2.95 Å)", "B": "6 Ru (2 at 2.20 and 4 at 2.21 Å) and 3 Sc (1 at 2.72 and 2 at 2.82 Å)"}, "lowest_mixture_of_other_formulas": [{"formula": "Sc2Ru5B4", "space_group": "Pbam", "share_of_atoms": 0.55, "formation_energy_eV_per_atom": -0.683, "structure_is_from": "the Materials Project"}, {"formula": "Sc3WRu4", "space_group": "R-3m", "share_of_atoms": 0.267, "formation_energy_eV_per_atom": -0.544, "structure_is_by_analogy": true}, {"formula": "WRu3", "space_group": "P6_3/mmc", "share_of_atoms": 0.156, "formation_energy_eV_per_atom": -0.051, "structure_is_from": "the Materials Project"}, {"formula": "W", "share_of_atoms": 0.028}], "energy_above_that_mixture_meV_per_atom": -44}, "notes_on_the_results": {"notes": ["The formation energy is relative to hcp Sc (ferromagnetic in r²SCAN, unlike the real metal; the moments lower that metal by about 40 meV per Sc atom), bcc W, hcp Ru and α-rhombohedral B.", "The relaxed crystal is itself among the listed phases, one from Alexandria.", "No lower state came from starting with parallel or opposed spins."]}, "run_times": {"relaxation_and_ground_state": ["The learned potential PET-MAD, first guess at the structure, which DFT may not use (20 atoms): 18 s on 4 vCPUs (AMD EPYC).", "r²SCAN single point, 6 runs (20 atoms): from 15 s (126 k-points, light settings) to 36 s (126 k-points, spin-polarised, light settings) on 4 vCPUs, summing to 2.6 min.", "r²SCAN single point, 6 runs: from 9 s (20 atoms, 126 k-points, spin-polarised, light settings) to 27 s (40 atoms, 72 k-points, spin-polarised, light settings) on 16 vCPUs, summing to 95 s.", "r²SCAN relaxation (20 atoms, 144 k-points, 5 steps): 13 s on 16 vCPUs (AMD EPYC).", "r²SCAN single point with band energies (20 atoms, 162 k-points, bands at 114 k-points): 14 s on 16 vCPUs (AMD EPYC).", "r²SCAN single point with density of states (20 atoms, 90 k-points, 720-point k-mesh for the density of states): 27 s on 16 vCPUs (AMD EPYC).", "r²SCAN+SOC single point with density of states (20 atoms, 90 k-points, 720-point k-mesh for the density of states): 40 s on 16 vCPUs (AMD EPYC).", "Together these used 62 vCPU-minutes."]}}